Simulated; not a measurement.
{"formula": "Sr2MnRh3As4", "space_group": "P-4m2", "property": "relaxed structure and formation energy", "method": {"name": "r²SCAN", "program": "dft", "known_error": "On magnetic metals in our tests, it missed measured formation enthalpies by 0.08 eV per atom and volumes by 2% on average. Its competing phases and elements may have used any of our builds. Put on one zero, their energies agreed within 0.13 meV per atom in nine of ten, but about one magnetic run in fifty ended in another state."}, "notes": ["A learned potential took the relaxation's first steps, and DFT finished it. No distortion of lower symmetry was looked for, except any that an order of spins or orbitals brings, so the crystal may be unstable against one.", "The hull is built from a list of measured and predicted phases of these elements, in the same method. Most of those were relaxed by a learned potential and then loosely by DFT, which in a few left the potential's cell as it was.", "In our tests the cohesive energies of 22 transition metals missed by 0.4 eV per atom on average, and a compound carries its elements' errors in proportion.", "The states at the Fermi level are averaged over about 0.1 eV.", "A label such as Rh1 counts that element's sites, in the structure's order.", "Our list of phases has no other structure of this formula, so none was compared.", "r²SCAN can give a metal moments that are too large, or that the real one lacks, and can choose the wrong order."], "structure": {"cell": {"a": 4.349, "c": 10.158}, "sites": [["Sr", "2g", 0, 0.5, 0.2579], ["Mn", "1a", 0, 0, 0], ["Rh", "1b", 0.5, 0.5, 0], ["Rh", "2g", 0, 0.5, 0.6123], ["As", "1c", 0.5, 0.5, 0.5], ["As", "1d", 0, 0, 0.5], ["As", "2g", 0, 0.5, 0.863]], "relaxed_in": "r²SCAN", "before_relaxation": {"source": "a calculated one from the Alexandria database", "space_group": "P-4m2", "cell": {"a": 4.351, "c": 10.275}, "sites": [["Sr", "2g", 0, 0.5, 0.2567], ["Mn", "1a", 0, 0, 0], ["Rh", "1b", 0.5, 0.5, 0], ["Rh", "2g", 0, 0.5, 0.6195], ["As", "1c", 0.5, 0.5, 0.5], ["As", "1d", 0, 0, 0.5], ["As", "2g", 0, 0.5, 0.8683]]}}, "values": {"formation_energy_eV_per_atom": -0.823, "energy_above_hull_meV_per_atom": 76, "cohesive_energy_eV_per_atom": 4.29, "band_gap_eV": 0.0, "states_at_fermi_level_per_eV_per_atom": 0.54, "unenhanced_sommerfeld_coefficient_mJ_per_K2_per_mol_of_atoms": 1.28, "density_g_per_cm3": 7.25, "volume_Å3_per_atom": 19.21, "magnetic_order": "antiferromagnetic", "kind_of_order_is_decided_in_this_method": true, "net_moment_μB_per_formula_unit": 0.0, "dimensions_of_bonding": 3, "is_polar": false, "nearest_neighbours_Å": {"Rh–As": 2.46, "Mn–As": 2.58, "Sr–As": 3.28}, "neighbours": {"Sr": "8 As (4 at 3.28 and 4 at 3.31 Å) [1 more As at 4.01 Å]", "Mn": "4 As at 2.58 Å and 4 Rh at 3.07 Å [MnAs₄ tetrahedron, angles 107 to 115°]", "Rh1": "4 As at 2.58 Å and 4 Mn at 3.07 Å [RhAs₄ tetrahedron, angles 107 to 115°]", "Rh2": "5 As (4 at 2.46 and 1 at 2.55 Å) [distorted RhAs₅ square pyramid]", "As1 and As2": "4 Rh at 2.46 Å and 4 Sr at 3.28 Å", "As3": "3 Rh (1 at 2.55 and 2 at 2.58 Å), 2 Mn at 2.58 Å and 4 Sr at 3.31 Å"}, "shortest_distances_of_other_pairs_Å": {"Sr–Rh": 3.35, "Sr–Mn": 3.4, "Rh–Rh": 3.83}, "lowest_mixture_of_other_formulas": [{"formula": "SrRh2As2", "space_group": "I4/mmm", "share_of_atoms": 0.75, "formation_energy_eV_per_atom": -0.89, "structure_is_from": "the Materials Project"}, {"formula": "SrMn2As2", "space_group": "P-3m1", "share_of_atoms": 0.25, "formation_energy_eV_per_atom": -0.929, "structure_is_from": "the Materials Project"}], "energy_above_that_mixture_meV_per_atom": 76}, "notes_on_the_results": {"notes": ["Through its 8 As, Sr shares faces with 4 Sr and 5 Rh, edges with 4 Sr, 2 Mn and 2 Rh, and corners with 4 Sr, 4 Mn and 8 Rh. Through its 4 As, Mn shares edges with 4 Sr and 4 Rh, and corners with 8 Sr, 4 Mn (Mn–As–Mn 115°) and 4 Rh. Through its 4 As, Rh1 shares edges with 4 Sr and 4 Mn, and corners with 8 Sr and 8 Rh (Rh–As–Rh 115 to 123°). Through its 5 As, Rh2 shares faces with 5 Sr, edges with 4 Rh, and corners with 4 Sr, 2 Mn and 6 Rh (Rh–As–Rh 123 to 125°).", "The formation energy is relative to fcc Sr (ferromagnetic in r²SCAN, unlike the real metal; the moments lower that metal by about 8 meV per Sr atom), antiferromagnetic δ-Mn (lower in r²SCAN than its usual form), fcc Rh and black As (not its usual form)."]}, "run_times": {"relaxation_and_ground_state": ["The learned potential PET-OMat, first guess at the structure, which DFT may not use (10 atoms): 12 s on 4 vCPUs (AMD EPYC).", "r²SCAN single point, 3 runs (10 atoms, spin-polarised): from 18 s (64 k-points) to 40 s (392 k-points, light settings) on 4 vCPUs (AMD EPYC), summing to 81 s.", "r²SCAN single point, 9 runs (spin-polarised): from 19 s (20 atoms, 128 k-points, light settings) to 1.7 min (40 atoms, 98 k-points, light settings) on 16 vCPUs (AMD EPYC), summing to 5.3 min.", "r²SCAN relaxation, 2 runs (spin-polarised): 19 s (10 atoms, 196 k-points, 5 steps) and 49 s (20 atoms, 108 k-points, 4 steps) on 16 vCPUs (AMD EPYC).", "r²SCAN single point with band energies (20 atoms, 240 k-points, bands at 135 k-points, spin-polarised): 2.1 min on 16 vCPUs (AMD EPYC).", "Together these used 2.4 vCPU-hours."]}}